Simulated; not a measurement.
{"stack_from_the_bottom_up": "Mo(110) | 1 atomic plane of TiN(001) | Mo(110)", "subject": "The electrical resistance and the adhesion of a thin crystalline layer between two conductors, as at the floor of a via in a chip's wiring.", "series": ["Conductors on both sides of 1 atomic plane of TiN(001) (what changes is the conductor, and with it the match of the lattices)", "Films of TiN(001) between two crystals of Mo(110) (what changes is the film's thickness)"], "method": {"structure": "Plane-wave PAW r²SCAN in our DFT code, at 0 K, with a smooth cutoff centred on 510 eV and no spin–orbit coupling. The slab has 80 atoms and 47 Å², with vacuum beyond it and a dipole correction. Its crystals share one plane lattice, at which each bulk was relaxed along the normal. Each lead's outer planes keep that bulk's spacing, and the upper ones move as one block. The rest was relaxed with 18 k-points in the plane and 0.2 eV of Gaussian smearing, without spin.", "search": "The learned potentials PET-MAD-XS and PET-MAD proposed forms, in 405 relaxations and short anneals. Those varied each crystal's translation and twin, and the number of each lead's atoms at its face (by whole formula units), which come from or go to its bulk. 2 of 2 independent searches ended within 0.01 J/m² of PET-MAD's lowest. r²SCAN relaxed 6 forms, and the lowest that kept both leads' crystals whole is given. The faces, their terminations and orientation, and the repeat were chosen, and not searched. The interfaces were kept sharp, so mixing and reaction weren't tried.", "resistance": "Landauer transmission at zero bias between two semi-infinite perfect crystals, from plane-wave PAW DFT in our DFT code, in r²SCAN, PBEsol and LAK (the meta-GGA of Lebeda, Aschebrock and Kümmel), all on one structure. The junction's potential comes from a slab of 150 atoms, with about 15 Å or more of each crystal, k-points that span 38 Å or more, a Gaussian smearing of 0.1 eV and no search for lower electronic states. Each crystal's potential comes from a bulk run of its own. The plane waves fade out smoothly around 510 eV in r²SCAN, 480 eV in PBEsol and 570 eV in LAK. The conductance per area, G, is averaged over the electrons' energies at 300 K, with the atoms at rest, and is summed over 112 inequivalent k-points in r²SCAN, on a fixed mesh of 22×10. With G₁ and G₂ the perfect crystals' ballistic conductances, the specific resistance is 1/G − (1/G₁ + 1/G₂)/2, a formula that takes the arriving electrons' directions to be randomised. 1 fΩ m² is 10⁻¹⁵ Ω m².", "adhesion": "The work of adhesion parts two materials. A bare lead is left with a perfect, pure face, for which any atoms come from or go to its bulk, and a film stays on its other side. The stack has the same layers from both ends, so only its upper side was parted. Each half keeps the stack's plane lattice, and was shaken and relaxed by r²SCAN, with no search for reconstructions. The energies are single points with 36 k-points and 0.15 eV of smearing, extrapolated to none, each with a search for lower electronic states, which tries other magnetic orders in r²SCAN only. PBEsol and RPBE use r²SCAN's structures, scaled evenly to their own mean volume of the two leads."}, "checks_and_errors": {"resistance": "This method missed its lab check. On sharp joins of 27 pairs of elemental metals, the main method differed from the resistances measured in cold, mostly sputtered multilayers by a factor of 1.8 on average, with 16 too high, and several off by over threefold. A magnet counted by a quarter of the sum of its two spins' resistances. Without the 4 pairs that mix most in those samples the mean factor was 1.6. Where two pairs' measurements differ by over 75%, it ordered them rightly 83% of the time. Through a layer of h-BN it was many orders of magnitude under the one measurement, whose transferred sheet may not have been in clean contact. We found no usable measurement for a conducting liner, a residue or a compound's join. As a second code, SIESTA with TBtrans repeated 88 of our smaller junctions in PBEsol, on the same structures and by the same formula. Of those, 53 had a liner or residue, and 81 were drawn at random. It gave no result on 2 more. It hadn't finished 2 more. Our DFT code's whole resistance differed from SIESTA's by a median 1.9%, and by at most 17%.", "adhesion": "Works of adhesion missed our lab check, on 12 similar pairs, nearly all with Cu. Clean cells at 0 K differed from the measurements, most of which were made hot, by 99% of their size on average (10 too high).", "our_tests_of_these_stacks": "In 12 stacks, longer leads with refined k-points moved the resistance by under 4%, but by 9% through graphene. In eight, denser k-points moved the work by under 1%. Relaxing 4 Å more of each lead moved the work by up to 3%, and the resistance by up to 4% in six joins and by 5, 9 and 21% through three crystalline films. In 11 such stacks drawn at random, a search of twice the effort from another seed found a form over 0.01 J/m² lower once, by 0.08 J/m². The match matters more: Mo(001) | TiN(001) | Mo(001) had about three times the resistance and twice the adhesion with Mo[100] along TiN[110], atom for atom, as with their cube axes aligned, at 8:9 cells.", "limits": "The film has no vacancies or grain boundaries, and its atoms are at rest, so it lacks a real film's own resistivity, and its resistance needn't rise with its thickness. A real liner is often amorphous, off its formula or oxidised. A small repeat has no widely spaced misfit dislocations, and fixes the crystals' orientation and strain."}, "layers_in_r²SCAN": {"lower Mo": {"crystal": "bcc", "surface_cells": 7, "principal_strains_in_the_plane_percent": [-2.0, -2.5], "strain_along_the_normal_percent": 2.1}, "TiN": {"crystal": "rock salt", "surface_cells": 5, "principal_strains_in_the_plane_percent": [2.6, 2.1], "height_from_its_lowest_atom_to_its_highest_A": 2.16, "mean_and_largest_distance_of_an_atom_from_its_crystal's_site_A": [0.49, 1.47], "least_angle_between_its_closest_rows_of_metal_atoms_and_those_of_the_crystal_below_deg": 9}, "upper Mo": {"crystal": "bcc", "surface_cells": 7, "principal_strains_in_the_plane_percent": [-2.0, -2.5], "strain_along_the_normal_percent": 2.1, "least_angle_between_its_closest_rows_of_metal_atoms_and_those_of_the_crystal_below_deg": 9}, "atoms_added_to_the_lower_and_the_upper_lead's_perfect_face": [0, 0]}, "resistance": {"by_method": {"r²SCAN": {"specific_resistance_fOhm_m2": 1.31, "conductance_per_fOhm_m2": 0.4677, "perfect_crystal's_ballistic_conductance_per_fOhm_m2": 1.21, "percent_of_channels_reflected": 61.5, "change_in_the_resistance_on_every_other_k_point_percent": -0.7}, "PBEsol": {"specific_resistance_fOhm_m2": 1.21, "conductance_per_fOhm_m2": 0.4977, "perfect_crystal's_ballistic_conductance_per_fOhm_m2": 1.25, "percent_of_channels_reflected": 60.1, "change_in_the_resistance_on_every_other_k_point_percent": -1.0}, "LAK": {"specific_resistance_fOhm_m2": 1.45, "conductance_per_fOhm_m2": 0.4351, "perfect_crystal's_ballistic_conductance_per_fOhm_m2": 1.17, "percent_of_channels_reflected": 62.9, "change_in_the_resistance_on_every_other_k_point_percent": -0.7}}, "range_across_methods_as_percent_of_their_mean": 18.0, "what_it_adds_to_a_via_of_10_by_10_nm_in_r²SCAN_ohm": 13.1}, "adhesion": {"TiN | upper Mo": {"work_of_adhesion_J_m2": {"r²SCAN": 2.89, "PBEsol": 3.17, "RPBE": 2.36}, "work_functions_of_the_parted_faces_in_r²SCAN_eV": {"lower half": 3.15, "upper half": 4.71}}}, "the_last_work_in_two_codes_by_r²SCAN_on_the_relaxation's_k_points_J_m2": {"VASP": 2.9, "our DFT code": 2.9}, "other_low_forms": [{"r²SCAN_energy_over_the_given_form_J_m2": 0.017, "r²SCAN_specific_resistance_fOhm_m2": 1.26}], "with_copper_for_comparison": {"Cu(111) | 1 atomic plane of TiN(001) | Cu(111)": {"specific_resistance_fOhm_m2": {"r²SCAN": 0.858, "PBEsol": 0.84, "LAK": 0.889}, "least_work_of_adhesion_J_m2": {"r²SCAN": 1.67, "PBEsol": 1.84, "RPBE": 1.1}}}, "bonds_and_charges_in_r²SCAN": {"lower Mo | TiN": {"spacing_of_the_two_first_layers_A": 2.38, "their_ranges_of_heights_A": [0.43, 2.16], "pairs_of_the_two_materials": {"Mo-N": {"shortest_A": 2.08, "within_2.59_A": {"per_nm2": 12.8, "mean_A": 2.19}}, "Mo-Ti": {"shortest_A": 2.64, "within_3.48_A": {"per_nm2": 40.5, "mean_A": 3.02}}}, "atoms_at_the_interface": {"lower Mo": {"Mo": {"atoms": 7, "mean_bader_charge_e": 0.04}}, "TiN": {"Ti": {"atoms": 5, "mean_bader_charge_e": 1.49}, "N": {"atoms": 5, "mean_bader_charge_e": -1.65}}}}, "TiN | upper Mo": {"spacing_of_the_two_first_layers_A": 2.38, "their_ranges_of_heights_A": [2.16, 0.44], "pairs_of_the_two_materials": {"N-Mo": {"shortest_A": 2.08, "within_2.59_A": {"per_nm2": 12.8, "mean_A": 2.19}}, "Ti-Mo": {"shortest_A": 2.64, "within_3.48_A": {"per_nm2": 40.5, "mean_A": 3.02}}}, "atoms_at_the_interface": {"TiN": {"Ti": {"atoms": 5, "mean_bader_charge_e": 1.49}, "N": {"atoms": 5, "mean_bader_charge_e": -1.65}}, "upper Mo": {"Mo": {"atoms": 7, "mean_bader_charge_e": 0.04}}}}, "the leads' deeper relaxed planes": {"lower Mo": {"Mo": {"atoms": 14, "mean_bader_charge_e": 0.01}}, "upper Mo": {"Mo": {"atoms": 14, "mean_bader_charge_e": 0.01}}}, "net_bader_charge_e_per_nm2": {"lower Mo": 0.8, "TiN": -1.7, "upper Mo": 0.8}}, "notes": ["The TiN is partly rebuilt, with its atoms 0.5 Å from its crystal's sites on average, and up to 1.5 Å."], "structure": {"about": "The relaxed slab. Its first 14 atoms and its next 14 are perfect crystal, which the lower and the upper lead continue.", "cell_A": [[4.344, 0.0, 0.0], [-2.172, 10.8041, 0.0], [0.0, 0.0, 36.0]], "atoms_A": [["Mo", 2.172, 4.63, 8.774], ["Mo", 0.0, 3.087, 8.774], ["Mo", 2.172, 1.543, 8.774], ["Mo", 0.0, 0.0, 8.774], ["Mo", 0.0, 9.261, 8.774], ["Mo", 2.172, 7.717, 8.774], ["Mo", 0.0, 6.174, 8.774], ["Mo", 2.172, 3.087, 6.5], ["Mo", 0.0, 1.543, 6.5], ["Mo", 2.172, 0.0, 6.5], ["Mo", 2.172, 9.261, 6.5], ["Mo", 0.0, 7.717, 6.5], ["Mo", 2.172, 6.174, 6.5], ["Mo", 0.0, 4.63, 6.5], ["Mo", 2.173, 1.857, 27.177], ["Mo", 0.001, 3.401, 27.177], ["Mo", 2.173, 4.944, 27.177], ["Mo", 0.001, 6.487, 27.177], ["Mo", 2.173, 8.031, 27.177], ["Mo", 0.001, 9.574, 27.177], ["Mo", 0.001, 0.314, 27.177], ["Mo", 2.173, 0.314, 29.451], ["Mo", 0.001, 1.857, 29.451], ["Mo", 2.173, 3.401, 29.451], ["Mo", 0.001, 4.944, 29.451], ["Mo", 2.173, 6.487, 29.451], ["Mo", 0.001, 8.031, 29.451], ["Mo", 2.173, 9.574, 29.451], ["Mo", 2.162, 9.325, 15.36], ["Mo", 0.008, 7.813, 15.458], ["Mo", 2.154, 6.331, 15.709], ["Mo", -0.021, 4.663, 15.754], ["Mo", 2.151, 3.002, 15.794], ["Mo", -0.012, 1.429, 15.662], ["Mo", 0.01, 10.758, 15.406], ["Mo", 2.168, 7.687, 13.243], ["Mo", -0.005, 6.159, 13.377], ["Mo", 2.165, 4.632, 13.444], ["Mo", -0.013, 3.108, 13.422], ["Mo", 2.167, 1.576, 13.334], ["Mo", 0.013, 0.024, 13.225], ["Mo", 0.002, 9.259, 13.195], ["Mo", 2.172, 6.157, 11.07], ["Mo", -0.001, 4.624, 11.098], ["Mo", 2.171, 3.102, 11.083], ["Mo", -0.001, 1.57, 11.048], ["Mo", 2.176, 0.016, 11.021], ["Mo", 2.173, 9.26, 11.0], ["Mo", 0.0, 7.699, 11.018], ["Ti", -0.065, 2.856, 18.028], ["Ti", 2.129, 4.79, 17.976], ["Ti", -0.065, 6.724, 17.923], ["Ti", 1.996, 8.834, 17.947], ["Ti", 1.991, 0.746, 18.011], ["N", -0.036, 4.79, 17.976], ["N", 2.113, 6.803, 17.95], ["N", 0.729, 9.873, 19.056], ["N", -1.444, 10.51, 16.9], ["N", 2.113, 2.776, 18.002], ["Mo", 2.151, 6.575, 20.159], ["Mo", -0.012, 8.149, 20.287], ["Mo", 2.184, 9.624, 20.55], ["Mo", 2.162, 0.251, 20.596], ["Mo", 0.01, 1.764, 20.493], ["Mo", 2.153, 3.246, 20.242], ["Mo", -0.02, 4.915, 20.197], ["Mo", 2.165, 4.945, 22.506], ["Mo", -0.013, 6.468, 22.53], ["Mo", 2.168, 7.999, 22.618], ["Mo", 0.013, 9.551, 22.729], ["Mo", 0.002, 0.317, 22.758], ["Mo", 2.169, 1.891, 22.709], ["Mo", -0.006, 3.416, 22.575], ["Mo", 2.171, 3.417, 24.882], ["Mo", -0.001, 4.95, 24.853], ["Mo", 2.17, 6.472, 24.869], ["Mo", 0.0, 8.004, 24.903], ["Mo", 2.176, 9.558, 24.931], ["Mo", 2.174, 0.314, 24.953], ["Mo", 0.0, 1.876, 24.934]]}, "run_times": ["r²SCAN relaxation of a bulk crystal, in our DFT code, 2 runs (1 to 2 atoms): 5 to 6 s each on 8 vCPUs (AMD EPYC).", "r²SCAN relaxation of the bulk crystals on their common plane lattice, in our DFT code (2 atoms): 32 s on 16 vCPUs (AMD EPYC).", "search for the stack's forms with the learned potentials PET-MAD-XS and PET-MAD, 2 runs (80 atoms): 388 to 432 s each on 16 vCPUs (AMD EPYC, Intel Xeon).", "r²SCAN relaxation of the stack, in our DFT code, 6 runs (78 to 80 atoms): 18 to 30 s each on one H200.", "r²SCAN single point of a strained bulk crystal, in our DFT code (1 atoms): 26 s on 16 vCPUs (AMD EPYC).", "r²SCAN single point, in our DFT code, 3 runs (45 to 80 atoms): 41 to 55 s each on one H200.", "r²SCAN relaxation of one of the parted halves, in our DFT code (45 atoms): 19 s on one H200.", "PBEsol relaxation of a bulk crystal, in our DFT code (1 atoms): 5 s on 8 vCPUs (AMD EPYC).", "PBEsol single point, in our DFT code, 2 runs (45 to 80 atoms): 27 to 29 s each on one H200.", "RPBE relaxation of a bulk crystal, in our DFT code (1 atoms): 5 s on 8 vCPUs (AMD EPYC).", "RPBE single point, in our DFT code, 2 runs (45 to 80 atoms): 26 to 38 s each on one H200.", "r²SCAN relaxation of one of the parted halves, in our DFT code (35 atoms): 65 s on 16 vCPUs (AMD EPYC).", "r²SCAN single point, in our DFT code (35 atoms): 797 s on 16 vCPUs (AMD EPYC).", "PBEsol single point, in our DFT code (35 atoms): 376 s on 16 vCPUs (AMD EPYC).", "RPBE single point, in our DFT code (35 atoms): 319 s on 16 vCPUs (AMD EPYC).", "r²SCAN transmission in our DFT code, 2 runs (150 atoms): 72 to 82 s each on one H200.", "PBEsol transmission in our DFT code (150 atoms): 62 s on one H200.", "LAK transmission in our DFT code (150 atoms): 84 s on one H200."]}